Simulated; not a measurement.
{"formula": "Zn3P2S8", "space_group": "P-4n2", "property": "point defect", "of": {"defect": "N on S's site", "site": ["S", "8i", 0.0235, 0.7485, 0.8622]}, "method": {"name": "r²SCAN supercell at one k-point, searched from several starting structures in PBEsol, corrected for its size, and set against HSE06's band edges", "program": "VASP 6.6.1, with our DFT code for the band edges and the permittivity, and pydefect 0.10.1 for the correction", "known_error": "Twenty-four acceptors' levels were 0.26 eV from measured ones on average, and mostly too deep, and localised holes were up to 0.8 eV too deep; formation energies were 0.5 eV off for Schottky and Frenkel pairs, nearly all in halides, and a like calculation of neutral oxygen vacancies was 0.8 eV off."}, "notes": ["N₂ is taken as no richer than at 1000 K and 1 bar, and all else is at 0 K.", "The remaining notes are on the crystal's structure and ground state.", "The gap in r²SCAN is typically 20 to 30% too narrow, by our tests."], "caution": "Some of these results are doubtful; see the notes after them.", "values": {"host_band_gap_eV": 3.46, "stable_charges": [0, -1], "further_charges_may_be_stable": true, "transition_levels": [{"charges": "0/-1", "above_valence_band_eV": 0.91, "below_conduction_band_eV": 2.54, "kind": "hole localised at the defect"}], "formation_energy_with_fermi_level_at_valence_band_top_eV": {"+2": 3.47, "+1": 3.49, "0": 2.59, "-1": 3.5}, "formation_energy_with_fermi_level_in_mid_gap_eV": 1.77, "growth_for_these_energies": {"favours_the_defect": "most", "chemical_potentials_from_elements_at_0_K_eV": {"N": -1.03, "S": -0.14}, "in_equilibrium_with": ["N₂ gas at 1000 K and 1 bar", "solid ZnS from the Materials Project", "solid Zn₄(P₂S₆)₃ from the Materials Project"]}, "unpaired_electrons": {"0": 1, "-1": 0}, "capture_of_a_carrier": {"charge_before": 0, "captures": "electron", "zero_phonon_line_eV": 2.55, "relaxation_energy_eV": 0.8, "mean_phonon_energy_meV": 36, "huang_rhys_factor": 22.0, "classical_barrier_to_nonradiative_capture_eV": 0.96, "emission_peak_if_radiative_eV": 1.75, "emission_width_at_300_K_eV": 0.51}}, "structure": {"cell": {"a": 7.833, "c": 9.096}, "sites": [["Zn", "2a", 0, 0, 0], ["Zn", "4h", 0, 0.5, 0.0154], ["P", "4f", 0.2423, 0.2577, 0.25], ["S", "8i", 0.0235, 0.7485, 0.8622], ["S", "8i", 0.0312, 0.237, 0.3749]], "relaxed_in": "r²SCAN", "starting_structure": "a measured one from the Crystallography Open Database"}, "ground_state": {"method": "r²SCAN", "program": "our DFT code", "energy_above_hull_meV_per_atom": 0, "magnetic_order": "none"}, "notes_on_the_results": {"notes": ["Charges from +3 to −1 were calculated, in a supercell of 52 atoms whose images lie 11.1 Å apart. There, at one mean-value k-point, away from Γ, VASP relaxed 17 defect structures with PBEsol, and then, with r²SCAN, the best at each charge that the defect held. A relaxation stops, often at its first step in the second functional, once it is predicted to gain under 4 meV more in the first or 8 meV in the second, and that gain is counted. One that runs out of steps may have up to 50 meV left. The size correction (after Kumagai and Oba) uses a static permittivity of 8.0 to 9.2 by axis. Of two sites it is on the one that is lowest at a charge of −1, by 0.50 eV in PBEsol. Its other charges were started only there, and on another site its levels may differ.", "Aligned by the mean electrostatic potential, HSE06's valence-band top lies 0.44 eV below r²SCAN's, and its conduction-band bottom 0.30 eV above r²SCAN's, whose gap is 2.72 eV with the supercell's settings. Unless it is said below, a deep level stays put while those edges move, so its depth changes by that edge's shift.", "At the level (0/−1) the hole is localised on a pair of S that were 3.36 Å apart. Its energy is taken from the orbital that it empties, in the distorted cell with that orbital filled, since r²SCAN would spread it out, and moves with the valence-band top from r²SCAN to HSE06. It isn't known whether the defect can turn positive, since no starting structure put a second hole into the first one's distortion.", "At a charge of −1, it has 1 P at 1.60 Å and 2 Zn at 1.96 Å, where S had 1 P at 2.10 Å and 2 Zn at 2.34 to 2.40 Å, and lies 0.5 Å off the site. At a charge of 0 the defect has the localised hole. It is shared by two S, which close from 3.36 to 2.99 Å and hold 47% and 39% of its orbital.", "At a charge of 0 the defect can capture an electron from the conduction-band bottom, which frees 2.55 eV. The atoms then move, by 3.6 amu^½ Å in mass-weighted distance, and give 0.80 eV to phonons, so the emission peaks at 1.75 eV. Of that relaxation, 0.15 eV is the correction for the cell's size, mostly for the ions' polarisation beyond it. The motion and its forces are only those within the cell. By the forces that set off that motion, the phonons' mean energy is 36 meV, and so the Huang–Rhys factor is 22. That makes the band 0.40 eV wide at half its height in the cold, and 0.51 eV at 300 K. The two states' parabolas cross 0.96 eV up, which is the classical barrier to capture without light. Any error in HSE06's gap passes into these energies. Stiff modes rule the phonons' mean energy, so the Huang–Rhys factor is a lower bound. The electron is taken from its band's edge, though by this method it first traps itself in this crystal, by 0.42 eV, which would lower the zero-phonon line by as much. In our tests in GaN, this method's emission peaks were 0.15 to 0.9 eV too low.", "By this method a hole also traps itself in the perfect crystal, by 0.15 eV, so no more than the rest of its depth binds it to the defect.", "Only the nearest neighbours are listed, so longer bonds may be left out. HSE06 often makes so wide a gap too narrow, by a few tenths of an eV or, in the widest, by over 2 eV, so levels may lie further from one edge or both than is given, and one just inside the true gap may be missed. The edges' error also passes into the formation energies of charged states, and of those with a shallow or localised carrier."]}, "run_times": {"this_property": ["Our DFT code, r²SCAN single point (26 atoms, 3×3×3 k-mesh): 17 s on 4 vCPUs (AMD EPYC).", "Our DFT code, HSE06 single point with band energies (26 atoms, 3×3×3 k-mesh, bands at 1 k-point): 2.6 min on 16 vCPUs (AMD EPYC).", "Our DFT code, r²SCAN single point with band energies (26 atoms, 32 k-points, bands at 4 k-points): 17 s on 4 vCPUs (AMD EPYC).", "Our DFT code, r²SCAN DFPT Γ-point phonons, permittivity and Born charges with their ground state (26 atoms, 36 k-points, further k-points of its own for the field's response): 1.7 min on 16 vCPUs (AMD EPYC).", "pydefect, finite-size charge corrections, 27 runs: 2 to 3 s each on 4 vCPUs, summing to 59 s.", "Its runs, timed or not, include those on the perfect crystal, and any on an element, but not those behind its hull of competing phases."]}}